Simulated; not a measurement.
{"formula": "Gd7RuI12", "space_group": "R-3", "property": "effective masses", "method": {"name": "r²SCAN+rVV10 without spin–orbit coupling or phonons, as the bare bands' conductivity masses, averaged over each edge's carriers at 300 K", "program": "The DFT code and BoltzTraP2 26.3.1"}, "notes": ["A carrier's mass is the harmonic mean over directions.", "The distance to the next band is the least at one k-point, among the states within 0.1 eV of the edge.", "The masses are averaged over magnetic domains.", "The moments are held in their order, which a real crystal may have lost at 300 K. Another order, even of nearly the same energy, can halve or double a heavy mass.", "The remaining notes are on the crystal's structure and ground state.", "The ground state's band edges weren't searched for again with spin–orbit coupling, so its gap with that may be too wide. The ground state's two gaps alone don't show whether spin–orbit coupling has inverted the bands.", "Without a U, the gap in r²SCAN+rVV10 of a compound with moments on an open d shell can be several times too narrow.", "With spin–orbit coupling a gap in r²SCAN+rVV10 is usually too narrow, unless the bands are inverted, so it needn't be nearer the real one than the gap without.", "The magnetic orders were compared without spin–orbit coupling, which is strong on Ru, and can change which is lowest.", "r²SCAN+rVV10 can choose the wrong magnetic order, or give one to a crystal that really has none."], "caution": "Some of these results are doubtful; see the notes after them.", "structure": {"cell": {"a": 15.578, "c": 10.533}, "sites": [["Gd", "3a", 0, 0, 0], ["Gd", "18f", 0.0441, 0.1574, 0.3491], ["Ru", "3b", 0, 0, 0.5], ["I", "18f", 0.0208, 0.5876, 0.1628], ["I", "18f", 0.0532, 0.1888, 0.8426]], "relaxed_in": "r²SCAN+rVV10", "starting_structure": "a calculated one from the Open Quantum Materials Database"}, "values": {"electron_mass_mₑ": 30, "electron_masses_by_direction_mₑ": {"in the ab plane": 32, "along c": 26}, "electron_density_of_states_mass_mₑ": 13, "effective_density_of_conduction_states_at_300_K_per_cm3": 1.1e+21, "distance_to_the_next_conduction_band_of_its_spin_eV": 0.0, "hole_mass_mₑ": 10, "hole_masses_by_direction_mₑ": {"in the ab plane": 9.4, "along c": 11}, "hole_density_of_states_mass_mₑ": 5.5, "effective_density_of_valence_states_at_300_K_per_cm3": 3.2e+20, "distance_to_the_next_valence_band_of_its_spin_eV": 0.07}, "ground_state": {"method": "r²SCAN+rVV10", "program": "dft", "energy_above_hull_meV_per_atom": 0, "magnetic_order": "antiferromagnetic"}, "notes_on_the_results": {"notes": ["Spin–orbit coupling, which is left out, takes much of r²SCAN+rVV10's gap, so the real masses may be far from these, and even several times lighter.", "HSE06 puts a band edge in another valley, so the masses may differ from these.", "The gap of these bands, 0.24 eV, is well under HSE06's, 0.48, so their edges may be other states than the real ones, or have other shapes.", "The magnetic cell is twice as large as the crystal's primitive cell. That folds the bands, so the next band can be the same one, brought from another wavevector.", "The interpolation failed our checks on a uniform k-mesh of 48 points, so these masses are from one of 100, with any finer points near the band edges."], "on_the_method": {"known_error": "We have no test on magnets or on bands as narrow as its electrons' and holes', whose masses depend strongly on the functional, and whose real carriers often hop as small polarons."}}, "run_times": {"this_property": ["r²SCAN+rVV10 single point with band energies, 19 runs (40 atoms, 32 k-points, spin-polarised): from 1.9 min (bands at 2 k-points) to 14 min (bands at 254 k-points) on 16 vCPUs (AMD EPYC), summing to 3.1 h.", "BoltzTraP2, band interpolation and Boltzmann transport, 2 runs (40 atoms, 36 bands): 9 s (338 irreducible k-points) and 16 s (1,165 irreducible k-points) on 4 vCPUs (AMD EPYC).", "Together these used 49 vCPU-hours."]}}